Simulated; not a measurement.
{"formula": "Ti2CN", "space_group": "R-3m", "property": "shifts of the vibrations at Γ with pressure", "method": {"name": "harmonic modes at Γ, from force constants by perturbation theory in r²SCAN, in cells with 2% less and more volume, with the shape and atoms relaxed", "program": "The DFT code, with our own scripts for the modes and their slopes", "known_error": "In our only test on a metal, Sb, the slope was nearly twice the measured one, while in 14 insulators without moments, half of 62 measured slopes, all under 10 cm⁻¹ per GPa, were met within 0.4."}, "notes": ["A Grüneisen parameter is −d ln ν/d ln V, and a slope is that times the frequency over the bulk modulus, both at zero pressure and 0 K.", "In our tests on 20 non-magnetic metals in r²SCAN, 1.5 times the k-points along each axis changed the highest line's Grüneisen parameter by 3% or less in 18, and by 10 and 14% in the other two.", "In our tests, two codes' Grüneisen parameters differed by up to 0.15 for lines above 170 cm⁻¹, and mostly by up to 0.4 for those from 90 to 150, and none under 90 was compared.", "The k-points can move a metal's low modes far: in our tests a denser mesh raised one by half in one metal, and made a large imaginary one real in another."], "caution": "Some of these results are doubtful; see the notes after them.", "values": {"highest_mode_slope_cm-1_per_GPa": 3.1, "highest_mode_gruneisen_parameter": 1.22, "least_gruneisen_parameter_of_modes_from_50_cm-1": 1.22, "modes": [{"frequency_cm-1": 220, "symmetry": "Eg", "allowed_in": "Raman", "gruneisen_parameter": 2.64, "slope_cm-1_per_GPa": 2.1, "kinetic_energy_and_motion": "Ti 100%"}, {"frequency_cm-1": 424, "symmetry": "A1g", "allowed_in": "Raman", "gruneisen_parameter": 1.34, "slope_cm-1_per_GPa": 2.0, "kinetic_energy_and_motion": "Ti 100%"}, {"frequency_cm-1": 487, "symmetry": "Eu", "allowed_in": "infrared", "gruneisen_parameter": 2.19, "slope_cm-1_per_GPa": 3.8, "kinetic_energy_and_motion": "N 85%; stretches Ti–N"}, {"frequency_cm-1": 531, "symmetry": "A2u", "allowed_in": "infrared", "gruneisen_parameter": 2.01, "slope_cm-1_per_GPa": 3.8, "kinetic_energy_and_motion": "N 63%, Ti 20%, C 17%; stretches Ti–N"}, {"frequency_cm-1": 610, "symmetry": "Eu", "allowed_in": "infrared", "gruneisen_parameter": 1.45, "slope_cm-1_per_GPa": 3.2, "kinetic_energy_and_motion": "C 90%; stretches Ti–C"}, {"frequency_cm-1": 715, "symmetry": "A2u", "allowed_in": "infrared", "gruneisen_parameter": 1.22, "slope_cm-1_per_GPa": 3.1, "kinetic_energy_and_motion": "C 73%, N 26%; stretches Ti–C"}], "bulk_modulus_GPa": 280, "percent_change_of_axes_for_1_percent_of_volume": {"a": 0.33, "c": 0.33}}, "structure": {"cell": {"a": 3.023, "c": 14.855}, "sites": [["Ti", "6c", 0, 0, 0.2508], ["C", "3a", 0, 0, 0], ["N", "3b", 0, 0, 0.5]], "relaxed_in": "r²SCAN", "starting_structure": "a calculated one from the Materials Project"}, "ground_state": {"method": "r²SCAN", "program": "dft", "energy_above_hull_meV_per_atom": 8, "magnetic_order": "none"}, "notes_on_the_results": {"notes": ["If it's really a metal, free electrons largely hide the infrared lines.", "A separate calculation of its harmonic spectrum, by frozen waves, found no imaginary mode at its own wavevectors.", "The remaining notes are on the crystal's structure and ground state.", "The crystal lies 8 meV per atom above another structure of this formula, one from our own calculations in space group I4_1/amd."]}, "run_times": {"this_property": ["r²SCAN relaxation in a fixed cell, 2 runs (4 atoms, 5,324 k-points): 5 s (2 steps) and 7 s (3 steps) on 16 vCPUs (AMD EPYC).", "r²SCAN relaxation in a fixed cell (4 atoms, 5,324 k-points, 2 steps): 12 s on 4 vCPUs (AMD EPYC 9R45).", "r²SCAN relaxation in a fixed cell, 2 runs (4 atoms, 5,324 k-points): 6 s (1 step) and 12 s (3 steps) on 16 vCPUs (AMD EPYC).", "r²SCAN DFPT Γ-point phonons with their ground state, 3 runs (4 atoms, 5,324 k-points): 2.5 to 3.1 min each on 16 vCPUs (AMD EPYC), summing to 8.2 min.", "Together these used 2.3 vCPU-hours."]}}